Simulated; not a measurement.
{"formula": "Na3Ca2RhO6", "space_group": "C2/m", "property": "magnetic ground state among collinear orders", "method": {"name": "r²SCAN", "program": "dft", "known_error": "On insulators without a U in our tests, it told rightly whether a magnet has a net moment or is an antiferromagnet in 124 of 135, missed measured ordered moments by 0.4 μB on average, and gave an order to 9 of 22 that really have none. Its competing phases and elements may have used any of our builds. Put on one zero, their energies agreed within 0.13 meV per atom in nine of ten, but about one magnetic run in fifty ended in another state."}, "notes": ["The moments are spins alone, and a site's is that within a sphere whose radius is about 0.4 of its atom's shortest bond. That holds only a third to three quarters of a 4d or 5d ion's spin.", "A label such as O1 counts that element's sites, in the structure's order."], "caution": "Some of these results are doubtful; see the notes after them.", "structure": {"cell": {"a": 5.652, "b": 9.797, "c": 5.721, "beta": 109.16}, "sites": [["Na", "2a", 0, 0, 0], ["Na", "4g", 0, 0.337, 0], ["Ca", "4h", 0, 0.1694, 0.5], ["Rh", "2d", 0, 0.5, 0.5], ["O", "4i", 0.2849, 0, 0.7027], ["O", "8j", 0.2214, 0.3525, 0.7185]], "relaxed_in": "r²SCAN", "starting_structure": "a calculated one from the Alexandria database"}, "values": {"magnetic_order": "antiferromagnetic", "kind_of_order_is_decided_in_this_method": true, "net_moment_μB_per_formula_unit": 0.0, "site_moments_μB": {"Rh": [0.97, -0.97], "O1": [0.21, -0.21], "O2": [0.06, -0.06]}, "list_of_orders": [{"order": "the ground state's order (spins opposed in none of the Rh–Rh pairs at 5.65 Å, all at 5.72 Å and all at 6.59 Å)", "energy_meV_per_magnetic_atom": -5.3}, {"order": "spins opposed in 2/3 of the Rh–Rh pairs at 5.65 Å, all at 5.72 Å and none at 6.59 Å", "energy_meV_per_magnetic_atom": -2.3}, {"order": "parallel spins", "energy_meV_per_magnetic_atom": 0}, {"order": "spins opposed in 2/3 of the Rh–Rh pairs at 5.65 Å, all at 5.72 Å and all at 6.59 Å", "energy_meV_per_magnetic_atom": 3.0}]}, "ground_state": {"method": "r²SCAN", "program": "dft", "energy_above_hull_meV_per_atom": 16}, "notes_on_the_results": {"notes": ["By their coarse meshes of k-points, the list's energies can be several meV off.", "Spins are parallel out to 5.65 Å, and opposed in all of the Rh–Rh pairs at 5.72 Å and in all at 6.59 Å. The spins form alternating (001) layers, 5.4 Å apart.", "This is the lowest state found from seven collinear starts. The list's distances and energies, per Rh, are from rougher runs with fewer k-points, on the structure relaxed from parallel spins. With the full k-points, and relaxed only where that promised a gain, this state lies 5.3 meV per Rh below parallel spins. Relaxing this order promised next to no gain, so its structure is the one to which the parallel start relaxed. The list leaves out further states, from +3.5 up.", "Without a U, the gap in r²SCAN of a compound with moments on an open d shell can be several times too narrow.", "The ground state leaves out spin–orbit coupling, which is strong on Rh, and can change or remove the moments, and with them the order and any gap."]}}